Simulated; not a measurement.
{"series": "ZrO2 with 4 X on cation sites and 2 Mo on cation sites, in a cell of 32 formula units, stress-free", "what_changes": "the element X", "about": "These values are gathered from the members' own records, and the series may have further members that aren't given here. A pair of members is compared in the methods that have both. The methods disagree on it if two put it in opposite orders, each by more than any stated margin, and it's otherwise too close to tell if one is within that margin. Signs are counted likewise. A percentage is null where the mean size is within the margin. Agreement between methods doesn't show that they're right.", "quantities": [{"quantity": "the monoclinic (P2₁/c) phase's energy over the polar phase's, in meV per formula unit", "methods_and_checks": ["DFT, from structures that the learned potential PET-MAD proposed. Each semilocal functional has its own relaxations, and any other method is a single point on those of r²SCAN+rVV10. The nearest checks against measurements follow, for r²SCAN+rVV10. The tetragonal phase's energy over the monoclinic's at 0 K, against the heats of that change in hot HfO2 and ZrO2: 28% too high on 2 values (mark 30%); the change is 98% off. This missed our marks. Whether the dopants with which one lab found a high remanent polarisation (Y, La, Sr, Ba, Nd, Sm and Er) favour polar over monoclinic HfO2, at 6.25%, more than those with a low one (Al, Ga, In, Mg, Co and Ni): 42 of 42 pairs go the right way. This met our marks. The order within either group wasn't tested. Which way HfO2's phases move with more Y, Sr, Ba, Mg or Ce, against experiment: 5 of 6 go the right way. This met our marks. The wrong one is Mg's."], "members": [{"member": "Al", "note": "No value, as the polar phase relaxed to a structure nearer to the tetragonal phase."}, {"member": "Sc", "r²SCAN+rVV10": -37.0, "r²SCAN": -49.1, "PBEsol": -55.1, "LDA": -46.6, "HSE06": -57.3}, {"member": "Y", "r²SCAN+rVV10": -20.7, "r²SCAN": -32.5, "PBEsol": -39.8, "LDA": -31.2, "HSE06": -40.0}, {"member": "La", "note": "Its own record lists a doubt. The cell that is listed as the monoclinic phase is strongly distorted, and lies 44% of the way to the tetragonal phase.", "r²SCAN": -32.7, "PBEsol": -27.2, "LDA": -12.1, "HSE06": -45.9}]}, {"quantity": "the tetragonal (P4₂/nmc) phase's energy over the polar phase's, in meV per formula unit", "methods_and_checks": ["DFT, from structures that the learned potential PET-MAD proposed. Each semilocal functional has its own relaxations, and any other method is a single point on those of r²SCAN+rVV10. The nearest checks against measurements follow, for r²SCAN+rVV10. The tetragonal phase's energy over the monoclinic's at 0 K, against the heats of that change in hot HfO2 and ZrO2: 28% too high on 2 values (mark 30%); the change is 98% off. This missed our marks. Whether the dopants with which one lab found a high remanent polarisation (Y, La, Sr, Ba, Nd, Sm and Er) favour polar over monoclinic HfO2, at 6.25%, more than those with a low one (Al, Ga, In, Mg, Co and Ni): 42 of 42 pairs go the right way. This met our marks. The order within either group wasn't tested. Which way HfO2's phases move with more Y, Sr, Ba, Mg or Ce, against experiment: 5 of 6 go the right way. This met our marks. The wrong one is Mg's."], "members": [{"member": "Al", "note": "No value, as the polar phase relaxed to a structure nearer to the tetragonal phase."}, {"member": "Sc", "r²SCAN+rVV10": -6.6, "r²SCAN": -3.5, "PBEsol": -4.3, "LDA": -15.7, "HSE06": -7.3}, {"member": "Y", "r²SCAN+rVV10": -30.3, "r²SCAN": -26.1, "PBEsol": -27.3, "LDA": -41.0, "HSE06": -29.5}, {"member": "La", "note": "Its own record lists a doubt. The cell that is listed as tetragonal is so only on average. It has distorted with the cell's own period, and only 65% of the Hf and Zr that could have eight bonds keep them. An undistorted tetragonal phase would lie higher.", "r²SCAN+rVV10": -35.4, "r²SCAN": -34.2, "PBEsol": -34.4, "LDA": -47.7, "HSE06": -35.5}], "agreement": {"margin": 2.0, "all methods": {"on_each_member's_sign": {"agree": 3, "disagree": 0}, "on_each_pair's_order": {"agree": 3, "disagree": 0}}, "r²SCAN against r²SCAN+rVV10": {"on_each_member's_sign": {"agree": 3, "disagree": 0}, "on_each_pair's_order": {"agree": 3, "disagree": 0}, "mean_difference": 2.83, "mean_absolute_difference_as_percent_of_the_mean_size": 11.8, "mean_absolute_difference_in_changes_between_members_as_percent_of_their_mean_size": 10.4}, "PBEsol against r²SCAN+rVV10": {"on_each_member's_sign": {"agree": 3, "disagree": 0}, "on_each_pair's_order": {"agree": 3, "disagree": 0}, "mean_difference": 2.1, "mean_absolute_difference_as_percent_of_the_mean_size": 8.7}, "LDA against r²SCAN+rVV10": {"on_each_member's_sign": {"agree": 3, "disagree": 0}, "on_each_pair's_order": {"agree": 3, "disagree": 0}, "mean_difference": -10.7, "mean_absolute_difference_as_percent_of_the_mean_size": 44.4, "mean_absolute_difference_in_changes_between_members_as_percent_of_their_mean_size": 11.1}, "HSE06 against r²SCAN+rVV10": {"on_each_member's_sign": {"agree": 3, "disagree": 0}, "on_each_pair's_order": {"agree": 3, "disagree": 0}, "mean_difference": 0.0, "mean_absolute_difference_as_percent_of_the_mean_size": 2.2, "mean_absolute_difference_in_changes_between_members_as_percent_of_their_mean_size": 5.2}}}, {"quantity": "the polar phase's gap, in eV", "methods_and_checks": ["DFT, from structures that the learned potential PET-MAD proposed. Each semilocal functional has its own relaxations, and any other method is a single point on those of r²SCAN+rVV10. The gap counts a defect's level. The nearest checks against measurements follow. The HSE06 gap, against a film of Hf0.5Zr0.5O2: 6% too high on 1 value (mark 10%). This met our marks."], "members": [{"member": "Al", "note": "No value, as the polar phase relaxed to a structure nearer to the tetragonal phase."}, {"member": "Sc", "r²SCAN+rVV10": 2.1, "r²SCAN": 2.14, "PBEsol": 1.83, "LDA": 1.78, "HSE06": 3.06}, {"member": "Y", "r²SCAN+rVV10": 2.15, "r²SCAN": 2.19, "PBEsol": 1.87, "LDA": 1.83, "HSE06": 3.12}, {"member": "La", "r²SCAN+rVV10": 2.23, "r²SCAN": 2.26, "PBEsol": 1.95, "LDA": 1.92, "HSE06": 3.21}], "agreement": {"margin": 0.03, "all methods": {"on_each_member's_sign": {"agree": 3, "disagree": 0}, "on_each_pair's_order": {"agree": 3, "disagree": 0}}, "r²SCAN against r²SCAN+rVV10": {"on_each_member's_sign": {"agree": 3, "disagree": 0}, "on_each_pair's_order": {"agree": 3, "disagree": 0}, "mean_difference": 0.0367, "mean_absolute_difference_as_percent_of_the_mean_size": 1.7, "mean_absolute_difference_in_changes_between_members_as_percent_of_their_mean_size": 7.7}, "PBEsol against r²SCAN+rVV10": {"on_each_member's_sign": {"agree": 3, "disagree": 0}, "on_each_pair's_order": {"agree": 3, "disagree": 0}, "mean_difference": -0.277, "mean_absolute_difference_as_percent_of_the_mean_size": 12.8, "mean_absolute_difference_in_changes_between_members_as_percent_of_their_mean_size": 7.7}, "LDA against r²SCAN+rVV10": {"on_each_member's_sign": {"agree": 3, "disagree": 0}, "on_each_pair's_order": {"agree": 3, "disagree": 0}, "mean_difference": -0.317, "mean_absolute_difference_as_percent_of_the_mean_size": 14.7, "mean_absolute_difference_in_changes_between_members_as_percent_of_their_mean_size": 7.7}, "HSE06 against r²SCAN+rVV10": {"on_each_member's_sign": {"agree": 3, "disagree": 0}, "on_each_pair's_order": {"agree": 3, "disagree": 0}, "mean_difference": 0.97, "mean_absolute_difference_as_percent_of_the_mean_size": 44.9}}}, {"quantity": "the barrier to uniform reversal by the tetragonal structure, in meV per formula unit", "methods_and_checks": ["DFT, from structures that the learned potential PET-MAD proposed. Each semilocal functional has its own relaxations, and any other method is a single point on those of r²SCAN+rVV10. A barrier is its top over the starting state, so it leaves out the larger climb from any lower structure on the way. Barriers have no measured values. The nearest checks against measurements follow, for r²SCAN+rVV10. The steepest slope of a uniform reversal's energy against its polarisation, on the route where it's least, against the coercive fields along c of (111) HfO2 films with Ce, Y or Zr: 7.7 times as large on 5 values (mark 50%). This missed our marks. Films switch by nuclei and moving walls."], "members": [{"member": "Al", "note": "No value, as the polar phase relaxed to a structure nearer to the tetragonal phase."}, {"member": "Sc", "r²SCAN+rVV10": 21.0, "r²SCAN": 17.6, "PBEsol": 22.3, "LDA": 23.9, "HSE06": 14.0}, {"member": "Y", "note": "Its own record lists a doubt. In r²SCAN+rVV10 the band by the tetragonal structure passes through a structure 30 meV per formula unit below both polar states. The barrier that is given counts from the start, and the climb out of that structure is larger. The free path reaches the same state as the route by the tetragonal structure over a lower top whose rows are also in step, so that band's barrier may be only an upper bound. The rest of the free path needn't be uniform, though.", "r²SCAN": 12.3, "PBEsol": 16.8, "LDA": 18.6, "HSE06": 9.2}, {"member": "La", "note": "Its own record lists a doubt. In r²SCAN+rVV10 the band by the tetragonal structure passes through a structure 26 meV per formula unit below both polar states. The barrier that is given counts from the start, and the climb out of that structure is larger. The free path reaches the same state as the route by the tetragonal structure over a lower top whose rows are also in step, so that band's barrier may be only an upper bound. The rest of the free path needn't be uniform, though.", "r²SCAN": 4.3, "PBEsol": 7.7, "LDA": 8.6, "HSE06": 0.9}]}, {"quantity": "the barrier to uniform reversal across the cation planes, in meV per formula unit", "methods_and_checks": ["DFT, from structures that the learned potential PET-MAD proposed. Each semilocal functional has its own relaxations, and any other method is a single point on those of r²SCAN+rVV10. A barrier is its top over the starting state, so it leaves out the larger climb from any lower structure on the way. Barriers have no measured values. The nearest checks against measurements follow, for r²SCAN+rVV10. The steepest slope of a uniform reversal's energy against its polarisation, on the route where it's least, against the coercive fields along c of (111) HfO2 films with Ce, Y or Zr: 7.7 times as large on 5 values (mark 50%). This missed our marks. Films switch by nuclei and moving walls."], "members": [{"member": "Al", "note": "No value, as the polar phase relaxed to a structure nearer to the tetragonal phase."}, {"member": "Sc", "r²SCAN+rVV10": 141.6, "r²SCAN": 155.7, "PBEsol": 143.1, "LDA": 137.2, "HSE06": 177.6}, {"member": "Y", "r²SCAN+rVV10": 149.9, "r²SCAN": 162.9, "PBEsol": 153.0, "LDA": 148.4, "HSE06": 184.4}, {"member": "La", "r²SCAN+rVV10": 144.1, "r²SCAN": 157.3, "PBEsol": 142.3, "LDA": 138.6, "HSE06": 176.3}], "agreement": {"margin": 2.0, "all methods": {"on_each_member's_sign": {"agree": 3, "disagree": 0}, "on_each_pair's_order": {"agree": 2, "disagree": 0, "too_close_to_tell": 1}}, "r²SCAN against r²SCAN+rVV10": {"on_each_member's_sign": {"agree": 3, "disagree": 0}, "on_each_pair's_order": {"agree": 2, "disagree": 0, "too_close_to_tell": 1}, "mean_difference": 13.4, "mean_absolute_difference_as_percent_of_the_mean_size": 9.3, "mean_absolute_difference_in_changes_between_members_as_percent_of_their_mean_size": 13.3}, "PBEsol against r²SCAN+rVV10": {"on_each_member's_sign": {"agree": 3, "disagree": 0}, "on_each_pair's_order": {"agree": 2, "disagree": 0, "too_close_to_tell": 1}, "mean_difference": 0.933, "mean_absolute_difference_as_percent_of_the_mean_size": 1.5, "mean_absolute_difference_in_changes_between_members_as_percent_of_their_mean_size": 59.0}, "LDA against r²SCAN+rVV10": {"on_each_member's_sign": {"agree": 3, "disagree": 0}, "on_each_pair's_order": {"agree": 2, "disagree": 0, "too_close_to_tell": 1}, "mean_difference": -3.8, "mean_absolute_difference_as_percent_of_the_mean_size": 2.6, "mean_absolute_difference_in_changes_between_members_as_percent_of_their_mean_size": 48.2}, "HSE06 against r²SCAN+rVV10": {"on_each_member's_sign": {"agree": 3, "disagree": 0}, "on_each_pair's_order": {"agree": 2, "disagree": 0, "too_close_to_tell": 1}, "mean_difference": 34.2, "mean_absolute_difference_as_percent_of_the_mean_size": 23.6, "mean_absolute_difference_in_changes_between_members_as_percent_of_their_mean_size": 45.8}}}, {"quantity": "the barrier on the lowest free path found, in meV per formula unit", "methods_and_checks": ["DFT, from structures that the learned potential PET-MAD proposed. Each semilocal functional has its own relaxations, and any other method is a single point on those of r²SCAN+rVV10. A barrier is its top over the starting state, so it leaves out the larger climb from any lower structure on the way. On a free path the rows of atoms needn't reverse in step, so its barrier depends on the cell's size. The main method is r²SCAN+rVV10. The other methods have only the saddle that is highest in the main one. Barriers have no measured values. The nearest checks against measurements follow, for r²SCAN+rVV10. The steepest slope of a uniform reversal's energy against its polarisation, on the route where it's least, against the coercive fields along c of (111) HfO2 films with Ce, Y or Zr: 7.7 times as large on 5 values (mark 50%). This missed our marks. Films switch by nuclei and moving walls."], "members": [{"member": "Al", "note": "No value, as the polar phase relaxed to a structure nearer to the tetragonal phase."}, {"member": "Sc", "note": "Its own record lists a doubt. On the free path HSE06 has only a point at the r²SCAN+rVV10 top, and is much lower there. Its own top may lie elsewhere on that path and be higher.", "r²SCAN+rVV10": 14.1, "r²SCAN": 10.6, "PBEsol": 14.8, "HSE06": 6.1}, {"member": "Y", "note": "Its rows are in step at its top. Its own record lists a doubt. In PET-MAD the free path passes through a structure 24 meV per formula unit below both polar states. The barrier that is given counts from the start, and the climb out of that structure is larger. On the free path HSE06 has only a point at the r²SCAN+rVV10 top, and is much lower there. Its own top may lie elsewhere on that path and be higher.", "r²SCAN+rVV10": 11.9, "r²SCAN": 8.2, "PBEsol": 12.9, "LDA": 13.0, "HSE06": 4.3}, {"member": "La", "note": "Its rows are in step at its top. Not every route had a reversed state to search towards. Its own record lists a doubt. In PET-MAD the free path passes through a structure 14 meV per formula unit below both polar states. The barrier that is given counts from the start, and the climb out of that structure is larger. The structure found as the free path's top lies no higher than an end of its path in HSE06 (-2.8 meV per formula unit), so it's no top there, and isn't given as a barrier.", "r²SCAN+rVV10": 2.9, "r²SCAN": 0.1, "PBEsol": 3.6, "LDA": 2.6}]}, {"quantity": "the polarisation that reverses by the tetragonal structure, in μC/cm²", "methods_and_checks": ["DFT, from structures that the learned potential PET-MAD proposed. Each semilocal functional has its own relaxations, and any other method is a single point on those of r²SCAN+rVV10. The nearest checks against measurements follow, for r²SCAN+rVV10. The polarisation by the tetragonal route, against spontaneous ones inferred from Y-doped HfO2 films: 12% off on 3 values (mark 20%). This met our marks. That polarisation, against √3 times the remanent one of (111) HfO2 films with Ce, Y or Zr: 2.1 times as large on 5 values (mark 20%); the changes are 46% off; 2 of 2 go the right way. This missed our marks. A remanent value counts only the part of a film that is polar and switches."], "members": [{"member": "Al", "note": "No value, as the polar phase relaxed to a structure nearer to the tetragonal phase."}, {"member": "Sc", "r²SCAN+rVV10": 48.9, "r²SCAN": 43.9, "PBEsol": 49.9, "LDA": 53.6}, {"member": "Y", "r²SCAN+rVV10": 45.1, "r²SCAN": 41.7, "PBEsol": 46.3, "LDA": 51.8}, {"member": "La", "r²SCAN+rVV10": 39.1, "r²SCAN": 33.7, "PBEsol": 40.0, "LDA": 42.2}], "agreement": {"margin": 0.3, "all methods": {"on_each_member's_sign": {"agree": 3, "disagree": 0}, "on_each_pair's_order": {"agree": 3, "disagree": 0}}, "r²SCAN against r²SCAN+rVV10": {"on_each_member's_sign": {"agree": 3, "disagree": 0}, "on_each_pair's_order": {"agree": 3, "disagree": 0}, "mean_difference": -4.6, "mean_absolute_difference_as_percent_of_the_mean_size": 10.4, "mean_absolute_difference_in_changes_between_members_as_percent_of_their_mean_size": 20.4}, "PBEsol against r²SCAN+rVV10": {"on_each_member's_sign": {"agree": 3, "disagree": 0}, "on_each_pair's_order": {"agree": 3, "disagree": 0}, "mean_difference": 1.03, "mean_absolute_difference_as_percent_of_the_mean_size": 2.3, "mean_absolute_difference_in_changes_between_members_as_percent_of_their_mean_size": 3.1}, "LDA against r²SCAN+rVV10": {"on_each_member's_sign": {"agree": 3, "disagree": 0}, "on_each_pair's_order": {"agree": 3, "disagree": 0}, "mean_difference": 4.83, "mean_absolute_difference_as_percent_of_the_mean_size": 10.9, "mean_absolute_difference_in_changes_between_members_as_percent_of_their_mean_size": 36.7}}}, {"quantity": "the polarisation that reverses across the cation planes, in μC/cm²", "methods_and_checks": ["DFT, from structures that the learned potential PET-MAD proposed. Each semilocal functional has its own relaxations, and any other method is a single point on those of r²SCAN+rVV10. The nearest checks against measurements follow, for r²SCAN+rVV10. The polarisation by the tetragonal route, against spontaneous ones inferred from Y-doped HfO2 films: 12% off on 3 values (mark 20%). This met our marks. That polarisation, against √3 times the remanent one of (111) HfO2 films with Ce, Y or Zr: 2.1 times as large on 5 values (mark 20%); the changes are 46% off; 2 of 2 go the right way. This missed our marks. A remanent value counts only the part of a film that is polar and switches."], "members": [{"member": "Al", "note": "No value, as the polar phase relaxed to a structure nearer to the tetragonal phase."}, {"member": "Sc", "r²SCAN+rVV10": 71.3, "r²SCAN": 73.8, "PBEsol": 71.1, "LDA": 69.8}, {"member": "Y", "r²SCAN+rVV10": 71.0, "r²SCAN": 73.5, "PBEsol": 70.8, "LDA": 69.7}, {"member": "La", "r²SCAN+rVV10": 74.8, "r²SCAN": 77.0, "PBEsol": 74.7, "LDA": 74.7}], "agreement": {"margin": 0.3, "all methods": {"on_each_member's_sign": {"agree": 3, "disagree": 0}, "on_each_pair's_order": {"agree": 2, "disagree": 0, "too_close_to_tell": 1}}, "r²SCAN against r²SCAN+rVV10": {"on_each_member's_sign": {"agree": 3, "disagree": 0}, "on_each_pair's_order": {"agree": 2, "disagree": 0, "too_close_to_tell": 1}, "mean_difference": 2.4, "mean_absolute_difference_as_percent_of_the_mean_size": 3.3, "mean_absolute_difference_in_changes_between_members_as_percent_of_their_mean_size": 7.9}, "PBEsol against r²SCAN+rVV10": {"on_each_member's_sign": {"agree": 3, "disagree": 0}, "on_each_pair's_order": {"agree": 2, "disagree": 0, "too_close_to_tell": 1}, "mean_difference": -0.167, "mean_absolute_difference_as_percent_of_the_mean_size": 0.2, "mean_absolute_difference_in_changes_between_members_as_percent_of_their_mean_size": 2.6}, "LDA against r²SCAN+rVV10": {"on_each_member's_sign": {"agree": 3, "disagree": 0}, "on_each_pair's_order": {"agree": 2, "disagree": 0, "too_close_to_tell": 1}, "mean_difference": -0.967, "mean_absolute_difference_as_percent_of_the_mean_size": 1.3, "mean_absolute_difference_in_changes_between_members_as_percent_of_their_mean_size": 36.8}}}]}